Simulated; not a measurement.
{"formula": "K2TiI2Cl4", "space_group": "I4/mmm", "property": "Bader charges", "method": {"name": "r²SCAN+rVV10, with Bader's analysis of the density", "program": "our DFT code", "known_error": "In our tests on over 100 crystals, our DFT code's and VASP's mean charges of an element differed by 0.01 e in the median, and by about 0.3 e at most, in perchlorates, where our DFT code's match a calculation with all the electrons."}, "notes": ["A Bader charge is not an oxidation state: in a salt it's usually smaller, and in an alloy it also counts how the atoms share the space.", "Our own script averages the atoms' charges, and gives any maximum of the density on a bond between two like atoms of a non-metal or metalloid to those atoms.", "The values leave out spin–orbit coupling.", "The remaining notes are on the crystal's structure and ground state.", "The gap of a halide in r²SCAN+rVV10 is typically 25 to 35% too narrow, by our tests.", "With spin–orbit coupling a gap in r²SCAN+rVV10 is usually too narrow, so it needn't be nearer the real one than the gap without."], "structure": {"cell": {"a": 7.15, "c": 10.7}, "sites": [["K", "4d", 0, 0.5, 0.25], ["Ti", "2a", 0, 0, 0], ["I", "4e", 0, 0, 0.2609], ["Cl", "8h", 0.2299, 0.2299, 0]], "relaxed_in": "r²SCAN+rVV10", "starting_structure": "a calculated one from the Alexandria database"}, "values": {"mean_charges_e": {"K": 0.88, "Ti": 2.0, "I": -0.56, "Cl": -0.66}, "mean_basin_volumes_Å3": {"K": 23.0, "Ti": 8.8, "I": 45.4, "Cl": 32.0}}, "ground_state": {"method": "r²SCAN+rVV10", "program": "our DFT code", "energy_above_hull_meV_per_atom": 23, "magnetic_order": "none"}, "run_times": {"this_property": ["Our DFT code, r²SCAN+rVV10 single point with Bader charges (9 atoms, 144 k-points): 33 s on 4 vCPUs (Intel Xeon)."]}}